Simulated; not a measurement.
{"formula": "K2TiHF7", "space_group": "P2_1/m", "property": "large polarons", "method": {"name": "r²SCAN, by Fröhlich's model and Feynman's solution of it, from the band masses, the Born charges and the vibrations at Γ", "program": "dft", "known_error": "In our tests on six simple semiconductors and halides, the electrons' coupling lay within 20% of the value that follows from measurements in five (listed by Devreese, arXiv:cond-mat/0004497) and was half of it in CuCl (whose measured phonon we took from memory), and holes, edges of d or f bands and compounds of Pb, Bi or Po weren't tested."}, "notes": ["Masses are in electron masses, at the polar phonons' energy from each band edge, and α is the Fröhlich coupling. The model leaves out short-range forces, which can trap a carrier whatever its α.", "Here k is in the reciprocal vectors of the cell that is given.", "The remaining notes are on the crystal's structure and ground state.", "The gap of a halide in r²SCAN is typically 25 to 35% too narrow, by our tests."], "caution": "Some of these results are doubtful; see the notes after them.", "structure": {"cell": {"a": 6.247, "b": 5.897, "c": 8.795, "beta": 99.77}, "sites": [["K", "2e", 0.1785, 0.25, 0.166], ["K", "2e", 0.7658, 0.25, 0.5098], ["Ti", "2e", 0.3046, 0.25, 0.7137], ["H", "2e", 0.656, 0.25, 0.957], ["F", "2e", 0.2138, 0.25, 0.4993], ["F", "2e", 0.4091, 0.25, 0.93], ["F", "2e", 0.8097, 0.25, 0.9565], ["F", "4f", 0.0989, 0.027, 0.727], ["F", "4f", 0.4908, 0.5267, 0.312]], "relaxed_in": "r²SCAN", "starting_structure": "a calculated one from the Materials Project"}, "values": {"electron_frohlich_coupling": null, "electron_polaron_binding_meV": null, "electron_polaron_mass_m_e": null, "hole_frohlich_coupling": 30.3, "hole_polaron_binding_meV": null, "hole_polaron_mass_m_e": null, "mean_longitudinal_polar_phonon_meV": 36}, "ground_state": {"method": "r²SCAN", "program": "dft", "energy_above_hull_meV_per_atom": 0, "magnetic_order": "none"}, "notes_on_the_results": {"notes": ["ε∞ is 2.08 and ε₀ is too large to be sure of, and 1/ε∞ − 1/ε₀, as a mean over directions, is 0.342. The longitudinal polar modes that screen most lie between 14 and 84 meV. One mean stands for them only roughly.", "Electrons, at the zone-boundary point k = (0.5, 0.5, 0): the conductivity mass is 98, and α uses ⟨√m⟩² = 52, over 2 bands. Summed over the polar modes, α is 53.54, and with a mean phonon of 36 meV the length √(ħ/2mω) is 1.4 Å. The polaron is bound by 11000 meV, and its mass is 17000000. The bands' mixing, which is left out, would make the polaron heavier. By direction and band, the masses run from about 18 to 230 or more, so one mass stands for them only roughly. The polaron's binding and mass are unsure, since so strongly coupled a carrier may well trap itself and hop, which a large polaron's model doesn't describe. Many carriers would lie further from the edge than the band was followed, so the conductivity mass and the polaron's mass are rough. None of these numbers for the electrons counts as a value, since in r²SCAN another valley at a point near k = (0.2, 0, 0.37), or a flat stretch of the band, lies within 0.05 eV of their edge, and the model leaves that out.", "Holes, at the zone-boundary point k = (0, 0, 0.5): the conductivity mass is 18, and α uses ⟨√m⟩² = 18, over 3 bands. Summed over the polar modes, α is 30.35, and with a mean phonon of 37 meV the length √(ħ/2mω) is 2.4 Å. The polaron is bound by 3770 meV, and its mass is 370000. With the band's anisotropy, the coupling adds to the polaron's mass, to first order, as α = 36.81 would in a round band. The bands' mixing, which is left out, would make the polaron heavier. By direction and band, the masses run from about 4.9 to 160 or more, so one mass stands for them only roughly. The polaron's binding and mass count as no value, since so strongly coupled a carrier may well trap itself and hop, which a large polaron's model doesn't describe. Many carriers would lie further from the edge than the band was followed, so the conductivity mass and the polaron's mass are rough.", "Each band within 0.12 eV of an edge is calculated out to 0.4 Å⁻¹ from it, and interpolated smoothly between the calculated directions. The conductivity mass is from the carriers' mean squared speed in those bands, by Boltzmann's weights. Their kT is set to two fifths of the phonons' energy, so that a parabolic band's current would be carried at that energy.", "For the coupling and the range of masses, a band is taken as a parabola in each direction, which understates α and the polaron's mass where it flattens further out. Where it doesn't reach the phonons' energy, the parabola is fitted where it comes nearest to that, and is rough. In the coupling, a split-off band counts by its Boltzmann factor at 300 K, or is left out if it's over 0.04 eV away and flat in some direction. A polaron's mass is the conductivity mass times the factor that Feynman's whole solution gives for the ellipsoid that best fits its band.", "The lowest vibration at Γ, at 14 cm⁻¹, is too near zero to tell whether the crystal would distort."]}, "run_times": {"this_property": ["r²SCAN DFPT Γ-point phonons, permittivity and Born charges with their ground state (22 atoms, 36 k-points, further k-points of its own for the field's response): 47 s on 16 vCPUs (Intel Xeon).", "r²SCAN single point with band energies, 4 runs (22 atoms, 36 k-points): from 5 s (bands at 22 k-points) to 13 s (bands at 105 k-points) on 16 vCPUs (Intel Xeon), summing to 38 s.", "r²SCAN single point with band energies, 2 runs (22 atoms, 36 k-points): 12 s (bands at 8 k-points) and 16 s (bands at 15 k-points) on 4 vCPUs (Intel Xeon).", "Together these used 25 vCPU-minutes."]}}